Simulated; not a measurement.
{"formula": "Li3Pa2PuTe6", "space_group": "C2/m", "property": "band gap", "method": {"name": "HSE06, without phonons or spin–orbit coupling", "program": "dft", "known_error": "In our tests HSE06 left no gap in two magnets that are measured to have one of about 1 eV or more."}, "notes": ["The calculation keeps the crystal's symmetry, so it could miss a gap that needs orbitals or charges to order, or atoms to pair.", "The remaining notes are on the crystal's structure and ground state.", "Few compounds of Pa have been made, so a missing competing phase is likelier than usual.", "A partly filled 5f shell has several states in r²SCAN, and a calculation can end in one that is up to 0.1 eV per atom above the lowest, with another gap and another ranking of the magnetic orders.", "The ground state's moments on protactinium and plutonium are the spins alone, without the orbital moments that spin–orbit coupling brings. The real moments on protactinium and plutonium, and their order, may be quite different, or they may vanish.", "r²SCAN+rVV10 can choose the wrong magnetic order, or give one to a crystal that really has none."], "structure": {"cell": {"a": 7.45, "b": 12.894, "c": 7.615, "beta": 109.02}, "sites": [["Li", "2a", 0, 0, 0], ["Li", "4g", 0, 0.3338, 0], ["Pa", "4h", 0, 0.1659, 0.5], ["Pu", "2d", 0, 0.5, 0.5], ["Te", "4i", 0.2507, 0, 0.765], ["Te", "8j", 0.2435, 0.1693, 0.2372]], "relaxed_in": "r²SCAN+rVV10", "starting_structure": "a calculated one from the Alexandria database"}, "values": {"band_gap_eV": 0.0}, "ground_state": {"method": "r²SCAN+rVV10", "program": "dft", "energy_above_hull_meV_per_atom": 31, "band_gap_eV": 0.09, "magnetic_order": "antiferromagnetic"}, "notes_on_the_results": {"notes": ["The valence and conduction bands overlap, by at least 0.64 eV.", "The remaining notes are on the crystal's structure and ground state.", "Spin–orbit coupling, which is left out, splits the 5f bands of protactinium and plutonium, and may change the band gap markedly."]}, "run_times": {"this_property": ["HSE06 single point with band energies, 2 runs (24 atoms, 12 k-points, bands at 6 k-points, spin-polarised): 2.2 to 6.1 h each on 32 vCPUs (Intel Xeon).", "PBEsol+U single point, 3 runs (24 atoms, 4 k-points, spin-polarised): 39 s to 9.2 min each on 4 vCPUs (Intel Xeon), summing to 11 min.", "PBEsol+U search for the lowest filling of the orbitals (24 atoms, 4 k-points, spin-polarised, light settings): 10 min on 4 vCPUs (Intel Xeon).", "HSE06 single point with band energies, with its SCF unconverged, 4 runs (24 atoms, 12 k-points, bands at 6 k-points, spin-polarised): 5.0 to 11 min each on 32 vCPUs (Intel Xeon), summing to 32 min.", "Together these used 286 vCPU-hours."]}}